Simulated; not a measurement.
{"material": "Ge/Si₀.₇₁₈₇₅Ge₀.₂₈₁₂₅ on Si₀.₁₅₆₂₅Ge₀.₈₄₃₇₅(001)", "family": "junctions of silicon, germanium and tin", "design": {"substrate": "Si0.15625Ge0.84375", "face": "001", "first": "Ge", "second": "Si0.71875Ge0.28125"}, "junction": "Ge/Si₀.₇₁₈₇₅Ge₀.₂₈₁₂₅ on Si₀.₁₅₆₂₅Ge₀.₈₄₃₇₅(001)", "substrate": "Si0.15625Ge0.84375", "face": "001", "method": "VASP. Each layer is strained to the substrate's lattice and relaxed in r²SCAN+rVV10. Its band edges are HSE06's, plus the shift that spin–orbit coupling gives the valence edge in r²SCAN. A superlattice of the two, relaxed in r²SCAN, lines them up. An alloy's conduction edge is the centre of its lowest unfolded valley. Its valence edge comes from the centre of its cell's three top levels, split again by the standard three-band formula, with its parents' calculated splitting under this strain and the cell's own strength of spin–orbit coupling.", "check_against_measurements": {"summary": "Against 19 measured junctions on (001), the barrier for holes missed by 0.10 eV on average, which passed narrowly. Most were measured by only one laboratory each, 17 have pure silicon as one side, and only three differ in tin, by up to 10%. The four barriers for electrons all join silicon to alloys with at most 35% germanium, so those in germanium-rich or tin alloys are unchecked, as are junctions of germanium with its tin alloys, the (110) face and the gaps.", "properties": {"barrier for holes": {"bar": "met", "least_change_taken_as_resolved": "0.2 eV"}, "barrier for electrons": {"bar": "missed, with only four measured junctions against the six needed, though those were 0.05 eV off on average", "least_change_taken_as_resolved": "0.2 eV"}}}, "limits": "The atoms are at rest and the interfaces abrupt. Each layer is taken as coherent and uniform, whether or not it could be grown so. This method's gaps are mostly too small, by up to about 0.3 eV in cubic III–V compounds, 0.5 in cubic II–VI ones and 0.9 in ZnO, so it can close a narrow gap that is really open. Against the centre of the top levels in cells of 256 atoms, in r²SCAN without spin–orbit coupling, an alloy's valence edge was mostly within 0.04 eV, but up to 0.12 too low in alloys of very unlike anions, whose highest, partly localised level lay up to 0.18 above it. The small cell also mixes the valleys, so the conduction edge can lie 0.3 eV above the cell's lowest level, and is then uncertain by about 0.1.", "definition": "A barrier is the step in energy that a carrier meets in passing from the first layer into the second, as the mean of the superlattice's two interfaces. For electrons it is the second layer's conduction edge less the first's, and for holes the first layer's valence edge less the second's.", "barriers_eV": {"HSE06": {"electrons": -0.521, "holes": 0.384}, "HSE06 with spin–orbit coupling": {"electrons": -0.521, "holes": 0.47}}, "alignment_as_calculated": "of type II, with electrons in the second layer and holes in the first, whose edges lie 0.19 eV apart (within the method's error of touching)", "first_layer": {"material": "Ge", "cell": "four atoms", "unstrained_a_by_Vegards_law_A": 5.65, "mean_strain_in_plane_percent": -0.6, "strain_along_growth_axis_percent": 0.48, "mean_tensile_stress_in_plane_GPa": -0.9, "mean_bond_lengths_A": {"Ge–Ge": 2.441}, "band_gap_eV": {"HSE06": 0.806, "HSE06 with spin–orbit coupling": 0.71}, "HSE06_valleys_above_conduction_edge_eV": {"L": [-0.0, -0.0, 0.0, 0.0], "Γ": [0.14], "Δ": [0.17, 0.17, 0.27], "X": [0.37, 0.37, 0.46]}, "r2SCAN_splitting_of_top_two_valence_bands_eV": 0.054, "structure_before_relaxing": {"cell_A": [[3.971, 0.0, 0.0], [0.0, 3.971, 0.0], [0.0, 0.0, 5.682]], "symbols": ["Ge", "Ge", "Ge", "Ge"], "positions_A": [[0.0, 0.0, 0.71], [1.986, 0.0, 2.131], [1.986, 1.986, 3.551], [0.0, 1.986, 4.972]]}, "structure_after_relaxing": {"cell_A": [[3.971, 0.0, 0.0], [0.0, 3.971, 0.0], [0.0, 0.0, 5.677]], "symbols": ["Ge", "Ge", "Ge", "Ge"], "positions_A": [[0.0, -0.0, 0.71], [1.986, 0.0, 2.129], [1.986, 1.986, 3.548], [-0.0, 1.986, 4.968]]}}, "second_layer": {"material": "Si0.71875Ge0.28125", "cell": "one special quasirandom structure of 32 atoms", "unstrained_a_by_Vegards_law_A": 5.493, "mean_strain_in_plane_percent": 2.24, "strain_along_growth_axis_percent": -1.92, "mean_tensile_stress_in_plane_GPa": 3.8, "mean_bond_lengths_A": {"Ge–Ge": 2.446, "Si–Ge": 2.418, "Si–Si": 2.378}, "band_gap_eV": {"HSE06": 0.669, "HSE06 with spin–orbit coupling": 0.659}, "HSE06_valleys_above_conduction_edge_eV": {"Δ": [0.39, 0.39, 0.0], "X": [0.49, 0.48, 0.16], "L": [0.79, 0.79, 0.78, 0.79], "Γ": [2.04]}, "splitting_of_top_two_valence_bands_from_its_parents_under_this_strain_eV": 0.256, "small_cells_own_highest_level_above_the_valence_edge_eV": 0.0, "structure_before_relaxing": {"cell_A": [[7.942, 0.0, 0.0], [0.0, 7.942, 0.0], [0.0, 0.0, 10.76]], "symbols": ["Si", "Si", "Si", "Si", "Ge", "Si", "Si", "Ge", "Si", "Si", "Si", "Si", "Si", "Ge", "Si", "Si", "Ge", "Si", "Si", "Si", "Ge", "Ge", "Ge", "Si", "Si", "Si", "Ge", "Si", "Si", "Si", "Ge", "Si"], "positions_A": [[0.0, 0.0, 0.672], [1.986, 0.0, 2.017], [1.986, 1.986, 3.362], [0.0, 1.986, 4.707], [0.0, 0.0, 6.052], [1.986, 0.0, 7.397], [1.986, 1.986, 8.742], [0.0, 1.986, 10.087], [0.0, 3.971, 0.672], [1.986, 3.971, 2.017], [1.986, 5.957, 3.362], [0.0, 5.957, 4.707], [0.0, 3.971, 6.052], [1.986, 3.971, 7.397], [1.986, 5.957, 8.742], [0.0, 5.957, 10.087], [3.971, 0.0, 0.672], [5.957, 0.0, 2.017], [5.957, 1.986, 3.362], [3.971, 1.986, 4.707], [3.971, 0.0, 6.052], [5.957, 0.0, 7.397], [5.957, 1.986, 8.742], [3.971, 1.986, 10.087], [3.971, 3.971, 0.672], [5.957, 3.971, 2.017], [5.957, 5.957, 3.362], [3.971, 5.957, 4.707], [3.971, 3.971, 6.052], [5.957, 3.971, 7.397], [5.957, 5.957, 8.742], [3.971, 5.957, 10.087]]}, "structure_after_relaxing": {"cell_A": [[7.942, 0.0, 0.0], [0.0, 7.942, 0.0], [0.0, 0.0, 10.775]], "symbols": ["Si", "Si", "Si", "Si", "Ge", "Si", "Si", "Ge", "Si", "Si", "Si", "Si", "Si", "Ge", "Si", "Si", "Ge", "Si", "Si", "Si", "Ge", "Ge", "Ge", "Si", "Si", "Si", "Ge", "Si", "Si", "Si", "Ge", "Si"], "positions_A": [[0.006, -0.021, 0.707], [1.963, -0.003, 2.058], [1.981, 2.001, 3.358], [0.004, 2.015, 4.684], [0.038, 0.004, 6.037], [1.991, 0.0, 7.45], [2.007, 1.972, 8.76], [0.03, 1.989, 10.133], [0.014, 3.992, 0.703], [1.987, 3.974, 2.026], [1.985, 5.941, 3.364], [0.028, 5.928, 4.705], [-0.013, 3.968, 6.035], [1.987, 3.971, 7.403], [1.984, 5.97, 8.783], [0.026, 5.953, 10.14], [3.963, 0.004, 0.685], [5.978, 0.02, 2.026], [5.961, 1.993, 3.354], [3.968, 2.011, 4.676], [3.934, -0.001, 6.029], [5.952, -0.005, 7.402], [5.933, 2.022, 8.758], [3.941, 2.014, 10.112], [3.955, 3.969, 0.683], [5.954, 3.95, 1.993], [5.957, 5.949, 3.361], [3.943, 5.931, 4.697], [3.985, 3.972, 6.028], [5.957, 3.976, 7.355], [5.96, 5.919, 8.782], [3.946, 5.929, 10.119]]}}, "superlattice_before_relaxing": {"cell_A": [[7.942, 0.0, 0.0], [0.0, 7.942, 0.0], [0.0, 0.0, 33.195]], "symbols": ["Ge", "Ge", "Ge", "Ge", "Ge", "Ge", "Ge", "Ge", "Ge", "Ge", "Ge", "Ge", "Ge", "Ge", "Ge", "Ge", "Ge", "Ge", "Ge", "Ge", "Ge", "Ge", "Ge", "Ge", "Ge", "Ge", "Ge", "Ge", "Ge", "Ge", "Ge", "Ge", "Ge", "Ge", "Ge", "Ge", "Ge", "Ge", "Ge", "Ge", "Ge", "Ge", "Ge", "Ge", "Ge", "Ge", "Ge", "Ge", "Si", "Si", "Si", "Si", "Ge", "Si", "Si", "Ge", "Si", "Si", "Si", "Si", "Si", "Ge", "Si", "Si", "Ge", "Si", "Si", "Si", "Ge", "Ge", "Ge", "Si", "Si", "Si", "Ge", "Si", "Si", "Si", "Ge", "Si", "Si", "Si", "Si", "Si", "Si", "Si", "Si", "Si", "Ge", "Si", "Si", "Si", "Si", "Si", "Ge", "Si"], "positions_A": [[7.942, 7.942, 0.71], [1.986, 7.942, 2.129], [1.986, 1.986, 3.548], [7.942, 1.986, 4.968], [7.942, 7.942, 6.387], [1.986, 7.942, 7.806], [1.986, 1.986, 9.226], [7.942, 1.986, 10.645], [7.942, 7.942, 12.064], [1.986, 7.942, 13.484], [1.986, 1.986, 14.903], [7.942, 1.986, 16.322], [7.942, 3.971, 0.71], [1.986, 3.971, 2.129], [1.986, 5.957, 3.548], [7.942, 5.957, 4.968], [7.942, 3.971, 6.387], [1.986, 3.971, 7.806], [1.986, 5.957, 9.226], [7.942, 5.957, 10.645], [7.942, 3.971, 12.064], [1.986, 3.971, 13.484], [1.986, 5.957, 14.903], [7.942, 5.957, 16.322], [3.971, 7.942, 0.71], [5.957, 7.942, 2.129], [5.957, 1.986, 3.548], [3.971, 1.986, 4.968], [3.971, 7.942, 6.387], [5.957, 7.942, 7.806], [5.957, 1.986, 9.226], [3.971, 1.986, 10.645], [3.971, 7.942, 12.064], [5.957, 7.942, 13.484], [5.957, 1.986, 14.903], [3.971, 1.986, 16.322], [3.971, 3.971, 0.71], [5.957, 3.971, 2.129], [5.957, 5.957, 3.548], [3.971, 5.957, 4.968], [3.971, 3.971, 6.387], [5.957, 3.971, 7.806], [5.957, 5.957, 9.226], [3.971, 5.957, 10.645], [3.971, 3.971, 12.064], [5.957, 3.971, 13.484], [5.957, 5.957, 14.903], [3.971, 5.957, 16.322], [0.006, 7.921, 17.739], [1.963, 7.939, 19.09], [1.981, 2.001, 20.389], [0.004, 2.015, 21.716], [0.038, 0.004, 23.069], [1.991, 0.0, 24.482], [2.007, 1.972, 25.792], [0.03, 1.989, 27.165], [0.014, 3.992, 17.735], [1.987, 3.974, 19.058], [1.985, 5.941, 20.396], [0.028, 5.928, 21.737], [7.929, 3.968, 23.067], [1.987, 3.971, 24.435], [1.984, 5.97, 25.815], [0.026, 5.953, 27.172], [3.963, 0.004, 17.717], [5.978, 0.02, 19.058], [5.961, 1.993, 20.386], [3.968, 2.011, 21.708], [3.934, 7.942, 23.06], [5.952, 7.937, 24.434], [5.933, 2.022, 25.79], [3.941, 2.014, 27.144], [3.955, 3.969, 17.714], [5.954, 3.95, 19.025], [5.957, 5.949, 20.393], [3.943, 5.931, 21.729], [3.985, 3.972, 23.06], [5.957, 3.976, 24.387], [5.96, 5.919, 25.814], [3.946, 5.929, 27.151], [0.006, 7.921, 28.514], [1.963, 7.939, 29.866], [1.981, 2.001, 31.165], [0.004, 2.015, 32.491], [0.014, 3.992, 28.51], [1.987, 3.974, 29.833], [1.985, 5.941, 31.171], [0.028, 5.928, 32.512], [3.963, 0.004, 28.493], [5.978, 0.02, 29.833], [5.961, 1.993, 31.161], [3.968, 2.011, 32.484], [3.955, 3.969, 28.49], [5.954, 3.95, 29.801], [5.957, 5.949, 31.169], [3.943, 5.931, 32.504]]}, "superlattice_after_relaxing": {"cell_A": [[7.942, 0.0, 0.0], [0.0, 7.942, 0.0], [0.0, 0.0, 33.195]], "symbols": ["Ge", "Ge", "Ge", "Ge", "Ge", "Ge", "Ge", "Ge", "Ge", "Ge", "Ge", "Ge", "Ge", "Ge", "Ge", "Ge", "Ge", "Ge", "Ge", "Ge", "Ge", "Ge", "Ge", "Ge", "Ge", "Ge", "Ge", "Ge", "Ge", "Ge", "Ge", "Ge", "Ge", "Ge", "Ge", "Ge", "Ge", "Ge", "Ge", "Ge", "Ge", "Ge", "Ge", "Ge", "Ge", "Ge", "Ge", "Ge", "Si", "Si", "Si", "Si", "Ge", "Si", "Si", "Ge", "Si", "Si", "Si", "Si", "Si", "Ge", "Si", "Si", "Ge", "Si", "Si", "Si", "Ge", "Ge", "Ge", "Si", "Si", "Si", "Ge", "Si", "Si", "Si", "Ge", "Si", "Si", "Si", "Si", "Si", "Si", "Si", "Si", "Si", "Ge", "Si", "Si", "Si", "Si", "Si", "Ge", "Si"], "positions_A": [[7.944, 7.948, 0.674], [1.985, 7.95, 2.108], [1.986, 1.984, 3.539], [7.94, 1.985, 4.955], [7.942, 7.941, 6.376], [1.986, 7.942, 7.8], [1.987, 1.985, 9.224], [7.942, 1.984, 10.646], [7.942, 7.941, 12.073], [1.985, 7.939, 13.497], [1.98, 1.989, 14.908], [7.948, 1.983, 16.35], [7.945, 3.965, 0.685], [1.987, 3.962, 2.112], [1.986, 5.957, 3.524], [7.943, 5.957, 4.949], [7.942, 3.972, 6.376], [1.986, 3.971, 7.8], [1.987, 5.957, 9.224], [7.942, 5.959, 10.645], [7.941, 3.972, 12.063], [1.978, 3.974, 13.49], [1.98, 5.953, 14.922], [7.941, 5.959, 16.363], [3.969, 7.95, 0.677], [5.957, 7.943, 2.102], [5.956, 1.985, 3.528], [3.974, 1.985, 4.955], [3.972, 7.941, 6.376], [5.956, 7.941, 7.8], [5.956, 1.985, 9.224], [3.971, 1.986, 10.651], [3.972, 7.941, 12.075], [5.958, 7.942, 13.499], [5.963, 1.987, 14.918], [3.966, 2.011, 16.325], [3.967, 3.963, 0.675], [5.954, 3.969, 2.105], [5.956, 5.957, 3.525], [3.971, 5.957, 4.95], [3.972, 3.972, 6.376], [5.956, 3.972, 7.801], [5.956, 5.957, 9.224], [3.972, 5.956, 10.649], [3.972, 3.972, 12.076], [5.964, 3.972, 13.494], [5.963, 5.955, 14.921], [3.973, 5.932, 16.338], [0.005, 7.948, 17.734], [1.958, 7.944, 19.088], [1.981, 2.005, 20.387], [0.007, 2.017, 21.72], [0.041, 0.004, 23.072], [1.992, -0.001, 24.488], [2.008, 1.974, 25.797], [0.031, 1.992, 27.173], [0.001, 3.965, 17.719], [1.983, 3.969, 19.037], [1.979, 5.937, 20.383], [0.031, 5.926, 21.738], [7.931, 3.969, 23.07], [1.987, 3.972, 24.438], [1.984, 5.969, 25.821], [0.027, 5.95, 27.179], [3.966, 0.006, 17.735], [5.983, 0.027, 19.063], [5.962, 1.993, 20.397], [3.965, 2.013, 21.71], [3.931, 7.939, 23.059], [5.951, 7.936, 24.437], [5.932, 2.026, 25.794], [3.94, 2.017, 27.151], [3.971, 3.966, 17.72], [5.959, 3.944, 19.032], [5.964, 5.95, 20.392], [3.94, 5.93, 21.719], [3.984, 3.974, 23.058], [5.956, 3.977, 24.387], [5.96, 5.916, 25.82], [3.945, 5.926, 27.158], [0.006, 7.92, 28.517], [1.963, 7.938, 29.865], [1.98, 1.986, 31.178], [-0.002, 1.991, 32.496], [0.018, 3.993, 28.526], [1.988, 3.975, 29.86], [1.986, 5.956, 31.19], [0.023, 5.951, 32.522], [3.964, 0.003, 28.495], [5.978, 0.019, 29.835], [5.961, 1.99, 31.163], [3.973, 1.984, 32.486], [3.951, 3.969, 28.504], [5.953, 3.951, 29.809], [5.955, 5.951, 31.177], [3.947, 5.958, 32.523]]}, "run_times": ["r²SCAN+rVV10 relaxation of a strained layer in VASP, 2 runs (4 to 32 atoms): 118 to 1,177 s each on 16 vCPUs (AMD EPYC).", "r²SCAN and HSE06 levels of a strained layer in VASP, 2 runs (4 to 32 atoms): 287 to 756 s each on 16 vCPUs (AMD EPYC, Intel Xeon).", "r²SCAN levels of a strained layer, without and with spin–orbit coupling, in VASP, 2 runs (4 to 32 atoms): 84 to 548 s each on 16 vCPUs (AMD EPYC, Intel Xeon).", "r²SCAN relaxation of the superlattice in VASP (96 atoms): 1,277 s on 60 vCPUs (AMD EPYC)."]}